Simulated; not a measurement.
{"material": "amorphous Hf₃₇Ta₂₇Te₃₆ oxide", "family": "optical oxide films and glasses", "design": {"base": "Ta", "second": "Hf", "second_percent": 37, "third": "Te", "third_percent": 36, "fourth": null, "fourth_percent": 0}, "nominal_atomic_percent": {"Hf": 11.8, "O": 68.1, "Ta": 8.61, "Te": 11.48}, "method": "One cell of this glass, which learned potentials quenched from the melt and DFT then relaxed. One cell's values scatter about the glass's. Springs kept the hot anions from pairing. So fast a quench leaves more disorder than a real glass has, and the composition may really crystallise or unmix. VASP then calculated the cells in r²SCAN+rVV10 at one k-point, without spin. A cell counts as relaxed if no force is over 0.15 eV/Å. A learned potential proposes how the ions follow a strain or a field, and directions in which it slides are pinned. That can leave one cell's modulus a fifth too high. The moduli are Voigt's averages, an upper bound. Neighbours are counted within 1.32 times the cation's usual distance to its three nearest anions, and their means are over the cations. The mean bond length averages each kind of bond's median. The formation energy is from the elements' crystals and molecules, whose runs had their own cutoff and k-meshes, with no correction. The electrons' responses are plain r²SCAN's. The spectrum is of independent electrons on a finer mesh, with the empty bands raised by HSE06's shift. Tauc's line is fitted where α is 30,000 to 200,000 per cm, and no gap is given where it ends well below the cells' lowest transitions. The index is at 633 nm, from ε∞ in a finite field, with that spectrum's dispersion.", "check_against_measurements": {"summary": "Against measurements on dense films and bulk glasses of oxides and oxynitrides, this method's mean error, and its root-mean-square error in a change, were: density 1% low and 5% (45 cases); Young's modulus 18% low and 21% (29 cases); index 1% high and 3% (34 cases); dielectric constant κ 3% low and 37% (76 cases); Tauc gap 13% low and 23% (31 cases, and 1 with no value). Over amorphous materials of all sorts, they were 1% high and 2% for 50 bond lengths, and 1% high and 13% for 53 coordination numbers. No formation energy or thermal conductivity was compared.", "properties": {"density": {"bar": "met", "least_change_taken_as_resolved": "12%"}, "Young's modulus": {"bar": "missed, with an error in a change of 21% (23% among films), against a bar of 11% and 64% for predicting no change", "least_change_taken_as_resolved": "26%"}, "refractive index": {"bar": "missed, with an error in a change of 4.1% among films, against a bar of 3.5% and 19% for predicting no change", "least_change_taken_as_resolved": "7%"}, "dielectric constant κ": {"bar": "missed, with an error in a change of 37% (45% among films), against a bar of 15% and 90% for predicting no change", "least_change_taken_as_resolved": "57%"}, "Tauc gap": {"bar": "missed, with an error in a change of 23%, against a bar of 9% and 39% for predicting no change", "least_change_taken_as_resolved": "26%"}, "mean bond length": {"bar": "missed, with an error in a change of 2.7% among films, against a bar of 2% and 22% for predicting no change", "least_change_taken_as_resolved": "4%"}, "mean coordination number": {"bar": "missed, with an error in a change of 13% (15% among films), against a bar of 10% and 69% for predicting no change", "least_change_taken_as_resolved": "17%"}}}, "atoms_in_the_cell": {"Hf": 12, "O": 66, "Ta": 8, "Te": 11}, "density_g_per_cm3": 6.916, "youngs_modulus_gpa": 75.463, "mean_coordination": 5.097, "mean_bond_length_angstrom": 2.008, "formation_energy_ev_per_atom": -2.601, "static_dielectric_constant": 15.458, "refractive_index": 2.036, "tauc_gap_ev": 4.336, "bulk_modulus_gpa": 52.297, "shear_modulus_gpa": 29.957, "electronic_dielectric_constant": 3.978, "hse06_gap_between_levels_at_gamma_ev": 4.162, "failures": [], "structure_from_the_learned_potential": {"cubic_cell_side_angstrom": 11.321, "positions_angstrom": {"Hf": [[1.07, 2.774, 0.204], [4.178, 1.463, 9.568], [6.8, 4.595, 4.859], [4.979, 9.056, 10.519], [4.774, 7.288, 1.687], [8.348, 2.404, 6.459], [8.66, 9.981, 11.111], [9.56, 10.655, 7.194], [10.133, 3.478, 3.238], [6.811, 11.111, 8.802], [5.656, 5.072, 7.882], [9.45, 3.897, 9.373]], "O": [[2.654, 6.491, 6.178], [10.839, 9.926, 5.75], [3.672, 0.115, 2.848], [9.781, 3.043, 7.66], [9.348, 5.722, 8.525], [4.633, 3.593, 8.871], [6.25, 8.632, 2.674], [8.265, 9.154, 6.602], [2.925, 0.226, 10.766], [6.368, 0.298, 1.622], [3.189, 4.193, 2.08], [6.083, 8.083, 5.13], [4.543, 6.399, 3.582], [1.185, 9.763, 0.686], [11.318, 0.287, 7.792], [1.568, 1.488, 1.747], [7.096, 6.762, 7.471], [7.01, 9.047, 11.288], [5.24, 5.484, 5.92], [1.718, 5.52, 3.783], [1.896, 0.142, 5.604], [1.072, 6.968, 8.691], [6.024, 10.476, 6.88], [8.764, 4.318, 2.091], [5.397, 2.235, 11.08], [3.254, 8.784, 9.47], [5.558, 3.649, 3.643], [3.135, 8.718, 4.581], [10.155, 8.554, 11.138], [2.791, 2.897, 10.375], [4.824, 7.147, 11.061], [10.948, 3.518, 10.468], [0.321, 0.977, 10.748], [8.187, 0.772, 7.67], [1.099, 10.434, 3.511], [2.884, 2.324, 4.268], [7.582, 6.249, 3.958], [4.584, 7.916, 7.061], [0.02, 6.673, 1.457], [8.877, 10.102, 9.079], [5.797, 10.79, 4.344], [8.784, 5.854, 11.043], [9.345, 0.773, 5.516], [6.674, 5.545, 9.561], [3.703, 5.888, 8.806], [0.077, 1.674, 3.998], [0.443, 7.692, 4.747], [1.88, 9.01, 6.975], [7.882, 3.07, 10.212], [6.405, 5.968, 1.473], [6.298, 9.025, 8.847], [7.755, 0.516, 10.635], [4.453, 9.308, 1.213], [0.333, 3.85, 1.893], [5.515, 1.259, 7.994], [5.236, 11.077, 10.032], [9.158, 1.673, 2.763], [6.594, 1.739, 5.488], [8.772, 7.661, 2.197], [2.684, 1.047, 8.135], [9.7, 10.421, 1.516], [2.787, 6.969, 1.642], [1.874, 4.961, 11.242], [7.04, 3.97, 6.894], [8.542, 3.506, 4.748], [10.544, 5.123, 4.32]], "Ta": [[6.519, 8.509, 6.997], [4.122, 7.272, 5.224], [1.253, 9.415, 5.266], [1.515, 5.637, 1.724], [2.613, 7.57, 8.148], [8.209, 5.968, 1.484], [5.289, 10.533, 2.536], [2.002, 0.836, 3.362]], "Te": [[3.742, 4.653, 10.387], [10.987, 8.821, 1.491], [1.282, 1.355, 6.95], [7.15, 2.031, 0.355], [5.225, 0.601, 5.933], [3.677, 4.094, 3.879], [1.312, 10.751, 10.32], [9.996, 0.313, 3.74], [0.645, 5.901, 5.317], [8.092, 6.803, 9.382], [7.69, 8.155, 3.85]]}}, "structure_relaxed_by_dft": {"cubic_cell_side_angstrom": 11.325, "positions_angstrom": {"Hf": [[1.064, 2.77, 0.202], [4.181, 1.469, 9.511], [6.803, 4.567, 4.86], [4.984, 9.077, 10.516], [4.777, 7.252, 1.654], [8.348, 2.424, 6.516], [8.69, 10.054, 11.147], [9.604, 10.682, 7.243], [10.122, 3.479, 3.257], [6.822, 11.104, 8.808], [5.646, 5.127, 7.868], [9.392, 3.953, 9.48]], "O": [[2.644, 6.493, 6.198], [10.849, 9.917, 5.799], [3.667, 0.052, 2.872], [9.722, 3.041, 7.785], [9.388, 5.731, 8.479], [4.677, 3.616, 8.879], [6.259, 8.597, 2.676], [8.25, 9.244, 6.648], [2.881, 0.213, 10.628], [6.356, 0.276, 1.626], [3.179, 4.141, 2.099], [6.067, 8.082, 5.132], [4.522, 6.404, 3.571], [1.197, 9.821, 0.69], [0.073, 0.305, 7.816], [1.614, 1.463, 1.702], [7.167, 6.772, 7.411], [7.032, 9.14, 11.283], [5.254, 5.485, 5.888], [1.716, 5.556, 3.773], [1.889, 0.132, 5.584], [1.033, 7.013, 8.714], [5.929, 10.456, 6.903], [8.786, 4.32, 2.069], [5.338, 2.219, 11.086], [3.268, 8.764, 9.472], [5.53, 3.624, 3.659], [3.139, 8.723, 4.599], [10.18, 8.6, 11.167], [2.752, 2.9, 10.28], [4.9, 7.163, 11.035], [10.864, 3.49, 10.575], [0.298, 0.963, 10.749], [8.171, 0.744, 7.651], [1.055, 10.418, 3.511], [2.868, 2.292, 4.262], [7.588, 6.235, 3.97], [4.615, 7.812, 7.107], [11.301, 6.631, 1.486], [8.927, 10.157, 9.128], [5.822, 10.771, 4.361], [8.816, 5.846, 10.987], [9.466, 0.844, 5.588], [6.722, 5.598, 9.507], [3.633, 5.839, 8.826], [0.079, 1.667, 3.943], [0.433, 7.692, 4.765], [1.918, 9.021, 6.982], [7.797, 3.11, 10.271], [6.466, 5.975, 1.461], [6.313, 9.013, 8.852], [7.735, 0.563, 10.65], [4.455, 9.278, 1.213], [0.336, 3.819, 1.916], [5.551, 1.267, 7.977], [5.232, 11.092, 10.012], [9.109, 1.674, 2.828], [6.655, 1.699, 5.484], [8.761, 7.682, 2.219], [2.751, 1.147, 7.996], [9.757, 10.458, 1.556], [2.799, 6.905, 1.566], [1.84, 4.891, 11.249], [6.991, 3.961, 6.894], [8.566, 3.52, 4.79], [10.552, 5.132, 4.308]], "Ta": [[6.518, 8.522, 6.995], [4.13, 7.261, 5.226], [1.254, 9.418, 5.279], [1.479, 5.606, 1.723], [2.597, 7.56, 8.156], [8.271, 5.982, 1.451], [5.299, 10.495, 2.548], [1.994, 0.804, 3.335]], "Te": [[3.729, 4.616, 10.381], [11.024, 8.878, 1.506], [1.289, 1.382, 6.898], [7.083, 2.05, 0.376], [5.25, 0.603, 5.913], [3.66, 4.056, 3.887], [1.254, 10.74, 10.3], [9.975, 0.334, 3.79], [0.651, 5.902, 5.302], [8.152, 6.837, 9.307], [7.685, 8.131, 3.857]]}}, "run_times": ["melt and quench on the learned potential PET-MAD-S 1.6 (with VASP's single points, to correct its pressure), 6 runs (97 to 104 atoms): 5,208 to 9,375 s each on 4 vCPUs (AMD EPYC, Intel Xeon).", "r²SCAN+rVV10 relaxation in VASP, 6 runs (97 to 104 atoms): 426 to 816 s each on 16 vCPUs (AMD EPYC, Intel Xeon).", "r²SCAN response to a field in VASP, 4 runs (97 to 104 atoms): 1,482 to 3,579 s each on 16 vCPUs (AMD EPYC).", "r²SCAN+rVV10 force constants in VASP, 4 runs (97 to 104 atoms): 667 to 801 s each on 16 vCPUs (AMD EPYC, Intel Xeon).", "r²SCAN+rVV10 elastic constants in VASP, 6 runs (97 to 104 atoms): 988 to 1,881 s each on 16 vCPUs (AMD EPYC, Intel Xeon).", "HSE06 levels in VASP, 4 runs (97 to 104 atoms): 275 to 373 s each on 16 vCPUs (AMD EPYC).", "r²SCAN optical spectrum in VASP, 4 runs (97 to 104 atoms): 680 to 1,440 s each on 16 vCPUs (AMD EPYC, Intel Xeon)."]}